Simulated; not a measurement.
{"formula": "MgHgCd2Se4", "space_group": "I-42m", "property": "Raman spectrum", "method": {"name": "harmonic modes at Γ, from force constants by displacements in r²SCAN+rVV10, and Born charges and Raman tensors by perturbation theory in r²SCAN, with Placzek's formula for a powder's areas at 532 nm and 300 K, off resonance", "program": "The DFT code, with our own scripts for the modes, their symmetries and their areas", "known_error": "In our tests on 40 insulators, half of 110 measured Raman lines were met within 1.4%, and nine in ten within 7%; the line of largest area was the one that is measured strongest in 8 of 10 crystals (whose spectra we took from memory), and no efficiency was set against a measured one."}, "notes": ["Strongest means of largest area. Widths aren't calculated, and a narrow line may stand taller.", "Only a few kinds of bond are examined in naming a mode's motion, so it may also stretch others.", "Stability away from Γ wasn't calculated.", "The values leave out spin–orbit coupling.", "The remaining notes are on the crystal's structure and ground state.", "Without spin–orbit coupling, a narrow gap in r²SCAN+rVV10 of a compound of Sb, Te, Hg or Tl can be too wide as well as too narrow.", "With spin–orbit coupling a gap in r²SCAN+rVV10 is usually too narrow, so it needn't be nearer the real one than the gap without."], "caution": "Some of these results are doubtful; see the notes after them.", "structure": {"cell": {"a": 6.058, "c": 12.167}, "sites": [["Mg", "2a", 0, 0, 0], ["Hg", "2b", 0, 0, 0.5], ["Cd", "4d", 0, 0.5, 0.25], ["Se", "8i", 0.2424, 0.2424, 0.1233]], "relaxed_in": "r²SCAN+rVV10", "starting_structure": "a calculated one from the Alexandria database"}, "values": {"lines_allowed_by_symmetry": 14, "strongest_line_cm-1": 67, "strongest_line_percent_of_area": 45, "strongest_line_efficiency_1e-9_per_cm_per_sr": 470, "total_efficiency_1e-9_per_cm_per_sr": 1000, "lines": [{"frequency_cm-1": 31, "symmetry": "E", "area_percent_of_strongest": null, "kinetic_energy_and_motion": "Hg 46%, Cd 33%, Se 21%"}, {"frequency_cm-1": 42, "symmetry": "B2", "area_percent_of_strongest": null, "kinetic_energy_and_motion": "Hg 57%, Se 29%"}, {"frequency_cm-1": 49, "symmetry": "B1", "area_percent_of_strongest": null, "kinetic_energy_and_motion": "Cd 76%, Se 24%"}, {"frequency_cm-1": 67, "symmetry": "E", "area_percent_of_strongest": 100, "kinetic_energy_and_motion": "Cd 49%, Se 41%"}, {"frequency_cm-1": 130, "symmetry": "E", "area_percent_of_strongest": 38, "kinetic_energy_and_motion": "Se 40%, Cd 32%, Hg 24%"}, {"frequency_cm-1": 154, "symmetry": "B2", "area_percent_of_strongest": 32, "kinetic_energy_and_motion": "Se 42%, Cd 41%"}, {"frequency_cm-1": 160, "symmetry": "B2", "area_percent_of_strongest": "<1", "kinetic_energy_and_motion": "Se 70%, Cd 25%; stretches Cd–Se"}, {"frequency_cm-1": 163, "symmetry": "A1", "area_percent_of_strongest": 37, "kinetic_energy_and_motion": "Se 100%"}, {"frequency_cm-1": 171, "symmetry": "E", "area_percent_of_strongest": "<1", "kinetic_energy_and_motion": "Se 66%, Cd 30%; stretches Cd–Se"}, {"frequency_cm-1": 175, "symmetry": "A1", "area_percent_of_strongest": 6, "kinetic_energy_and_motion": "Se 100%"}, {"frequency_cm-1": 179, "symmetry": "E", "area_percent_of_strongest": 4, "kinetic_energy_and_motion": "Se 72%, Cd 27%; stretches Cd–Se"}, {"frequency_cm-1": 195, "symmetry": "B1", "area_percent_of_strongest": 3, "kinetic_energy_and_motion": "Se 76%, Cd 24%; stretches Cd–Se"}, {"frequency_cm-1": 278, "symmetry": "E", "area_percent_of_strongest": 1, "kinetic_energy_and_motion": "Mg 81%, Se 19%; stretches Mg–Se"}, {"frequency_cm-1": 289, "symmetry": "B2", "area_percent_of_strongest": "<1", "kinetic_energy_and_motion": "Mg 81%, Se 19%; stretches Mg–Se"}], "optical_modes_by_where_symmetry_allows_them": {"Raman": "2A1 + 2B1", "Raman and infrared": "4B2 + 6E", "neither Raman nor infrared": "A2"}, "mean_electronic_permittivity": 6.5}, "ground_state": {"method": "r²SCAN+rVV10", "program": "dft", "energy_above_hull_meV_per_atom": 18, "magnetic_order": "none"}, "notes_on_the_results": {"notes": ["Its lines under 50 cm⁻¹ aren't counted among the strongest, in the shares or in the efficiencies. They lie close to the laser's own line, and their areas go nearly as the inverse square of an unsure frequency. As calculated, and in percent of the strongest line above 50 cm⁻¹, those areas are 45 at 31, 330 at 42 and under 1 at 49 cm⁻¹.", "With a least direct gap of only 1.11 eV in r²SCAN+rVV10, the Raman strengths are rough, and in our test a gap of 1.2 eV gave ZnO the wrong strongest line. They grow fast as a gap narrows, so any error in the gap shows in them, and a laser of 2.33 eV that is near the real gap, or above it, gives other strengths, by resonance.", "Polar modes are given at their transverse frequencies, with only the Raman area that is scattered within about 15 cm⁻¹ of those. Their longitudinal and oblique waves scatter at other frequencies, up to 302 cm⁻¹, and are left out of the lines, the total and the shares."]}, "run_times": {"this_property": ["r²SCAN+rVV10 finite-difference Γ-point phonons with their ground state (8 atoms, 5×5×5 k-mesh): 66 s on 16 vCPUs (AMD EPYC).", "r²SCAN DFPT permittivity and Born charges with their ground state (8 atoms, 5×5×5 k-mesh, 8×8×8 k-mesh for the density and further k-points of its own for the field's response): 44 s on 16 vCPUs (AMD EPYC).", "r²SCAN DFPT Raman tensors and χ⁽²⁾ with their ground state (8 atoms, 4×4×4 k-mesh, 8×8×8 k-mesh for the density and further k-points of its own for the field's response): 7.2 min on 16 vCPUs (AMD EPYC).", "Together these used 2.4 vCPU-hours."]}}